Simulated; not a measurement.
{"defect": "a regular O atom, as a place where a carrier may trap itself", "place": "2.3 Å into the amorphous InGaZn₄O₇ from interface 1, amorphous InGaZn₄O₇ under amorphous HfO₂", "stack": "amorphous HfO₂ on amorphous InGaZn₄O₇", "series": ["regular sites of one stack as traps, in a stack of amorphous HfO₂ on amorphous InGaZn₄O₇"], "model": "The clean cell has 263 atoms and is 11.0 × 11.0 Å in the plane. It repeats 14 Å of amorphous InGaZn₄O₇ and 12 Å of amorphous HfO₂, with no vacuum. The periodic stack has 14 Å of amorphous InGaZn₄O₇ and 12 Å of amorphous HfO₂, with two abrupt interfaces and no hydrogen. Both glasses were melted and quenched together, with walls to keep their cations from mixing, on the learned potential NEP89, and then annealed on the learned potential PET-MAD, while a restraint kept the layers from polarising along the normal. This one was chosen from 10 that r²SCAN relaxed, by their energies, gaps, built-in fields and odd coordinations. r²SCAN aged it by keeping whichever of 560 local disturbances lowered it, and relaxed its atoms and its period at a fixed area. It is one model of many possible local structures.", "method": "Plane-wave PAW DFT in our DFT code, with waves that fade out about a cutoff of 510 eV and end at 561, the one k-point (¼, ¼, ¼) and 0.01 eV of Gaussian smearing. The meta-GGA r²SCAN and the screened hybrid HSE06 each relaxed all the atoms, at a fixed lattice. The learned potential PET-MAD, which knows no charge, relaxed 42 starts near this site and proposed 8 forms. Rough neutral single points, and then the relaxed states' orbitals, suggested which charges could be stable with the Fermi level between about 0.0 and 2.7 eV on HSE06's scale below. No charge past ±4 was tried, nor past ±2 in a cell that differs from the clean one only by an O atom or an added H. r²SCAN relaxed the likeliest forms, and some that were built by rule, with the charge +2, +1 or 0. In each charge that it held, it also relaxed any new form among the lowest two that another learned potential found from those forms and 32 or more distortions. That search had two rounds, whose starts and forms are counted together, repeats included. The second had more and other distortions, and handed up to twice as many forms to r²SCAN. HSE06 relaxed the lowest of them and further starts, with the charge +1 or 0. Each charge's lowest state was then solved again, in every functional, with a free spin and a search for lower electronic states. A charge counts only if it stays at the defect. Its periodic images are removed by this study's own solution of Komsa and Pasquarello's model, with a Gaussian charge and a fitted dipole between layers of calculated permittivity, lined up at the far atoms. As a check, HSE06 relaxed each state again in a cell of twice the area, without that search. A layer's band edges are calculated apart, in the same functional on a k-mesh, and lined up by the potential at its inner atoms. They are the bulk material's, and lack a thin layer's confinement, though a monolayer's are those of the lone sheet. A crystal's have r²SCAN's shift from spin–orbit coupling, which nothing else has, and a glass's lie in the tails of its bands. No energy has vibrations or temperature.", "known_errors": "Against 10 measured levels of dangling bonds at Si and SiC under SiO₂, HSE06 was 0.58 eV off on average (28% of the gap). That failed our check, as it did no better between like cases than predicting no change. On Si its +1/0 levels were on average 0.31 eV too low (28%), and its 0/−1 levels 0.13 eV too high (12%). On SiC those of a C adatom over a second-layer C, which may not be the measured centre, were 2.01 eV too high (62%). Against 46 measured levels of main-group defects in bulk crystals, placed in the middle of such stacks' channels, HSE06 gave a value for 43, and was 0.13 eV off on average (7% of the gap). That missed our marks, but beat predicting no change between like cases. Against 24 measured levels of transition metals placed likewise, HSE06 was 0.18 eV off on average (13% of the gap). That passed our check. Against 9 measured levels in insulators, which are less surely assigned, HSE06 gave a value for 7, and was 0.54 eV off on average (8% of the insulator's calculated gap), mostly too low. That missed our marks, but beat predicting no change between like cases. Against 36 measured valence offsets at insulators, HSE06 was 0.73 eV off on average (36% of their size), mostly too low. That missed our marks, but beat predicting no change between like cases. HSE06's isotropic hyperfine couplings were a median of 22% from 9 measured ones. That missed our marks, but beat predicting no change between like cases. A 4×4 k-mesh moved r²SCAN's formation energies of seven defects by up to 0.03 eV (about 1%) in a stack on Si that is 12 Å wide, and a Si vacancy's by 0.18 eV (about 5%) in one of 11 Å. The search for forms had one round unless the method says two, and it can miss a lower one, above all in a glass. After one round, a harder search put some charge over 0.1 eV lower in r²SCAN in 18 of 70 random defects, by 0.55 eV on average (19% of those formation energies) and up to 1.3. After two, a third round did so in 8 of 50 others, by 0.47 eV on average (23% of those formation energies) and up to 1.0. A state with fewer than two unpaired electrons had our DFT code's light search for lower electronic states, and its standard one lowered none of 180 such states. In 139 defects, VASP's r²SCAN levels on the same structures differed by 0.02 eV on average (0.8% of the first layer's HSE06 gap).", "notes": ["The clean stack has this site as it stands, so the formation energies are only those of charging or reshaping it.", "None of the other charges that were tried gave HSE06 a deep level in that range. This cell can't show a shallow level.", "In HSE06 the valence band of amorphous HfO₂ reaches into the gap of amorphous InGaZn₄O₇, to 0.30 eV, so a level or a Fermi level under that lies in that band."], "conventions": "Edges, levels and orbitals count from each functional's own valence edge of amorphous InGaZn₄O₇, where that layer comes nearest to the defect. A formation energy has the Fermi level there. Atoms keep their numbers in the clean stack. The near atoms' places count from the defect's centre, with z across the layers. Each is at its periodic image nearest that, so a bond may cross the cell's edge. An IAO charge is an atom's charge in our DFT code's intrinsic atomic orbitals.", "the_site_in_the_clean_stack_in_HSE06": {"atoms": [{"atom": "O122", "bonds_angstrom": ["Ga 1.855", "Zn 1.959", "In 2.175"], "bond_angles_degrees": [103.2, 110.8, 135.1], "iao_charge": -1.01}]}, "band_edges_eV": {"HSE06": {"amorphous InGaZn₄O₇": {"valence": 0.0, "conduction": 2.47}, "amorphous HfO₂": {"valence": 0.3, "conduction": 5.86}}, "HISS": {"amorphous InGaZn₄O₇": {"valence": 0.0, "conduction": 3.4}, "amorphous HfO₂": {"valence": 0.34, "conduction": 6.7}}, "TASK": {"amorphous InGaZn₄O₇": {"valence": 0.0, "conduction": 2.25}, "amorphous HfO₂": {"valence": 0.11, "conduction": 5.43}}, "r²SCAN": {"amorphous InGaZn₄O₇": {"valence": 0.0, "conduction": 1.32}, "amorphous HfO₂": {"valence": 0.16, "conduction": 4.6}}}, "lowest held charges as the Fermi level rises through the gap of amorphous InGaZn₄O₇": {"HSE06": ["0"], "HISS": ["0"], "TASK": ["0"], "r²SCAN": ["0"]}, "charge_states": [{"charge": "0", "formation_energy_eV": {"HSE06": 0.0, "HISS": 0.0, "r²SCAN": 0.0}, "in_HSE06": {"net_spin_moment_mu_B": 0, "atoms": [{"atom": "O122", "bonds_angstrom": {"Ga9": 1.855, "Zn28": 1.959, "In20": 2.175}, "bond_angles_degrees": [103.2, 110.8, 135.1], "iao_charge": -1.01, "iao_charge_in_the_clean_stack": -1.01}], "largest_move_of_a_host_atom_angstrom": {"within 5 Å": 0.01, "beyond": 0.01}, "included_correction_for_periodic_images_eV": 0.0, "near_atoms_angstrom": {"O122": [0.0, 0.0, 0.0], "Ga9": [1.45, 1.03, 0.51], "Zn28": [-1.66, 1.04, 0.1], "In20": [-0.4, -1.42, -1.6], "Zn29": [-0.23, -1.81, 1.57], "O68": [-1.41, -2.31, 0.02], "O83": [2.36, 1.07, -1.2], "O129": [-2.32, 0.2, 1.71], "O92": [1.0, 2.82, 0.52], "O241": [0.8, 1.29, 2.66], "Zn59": [0.92, 1.43, -2.59], "O91": [2.83, 0.11, 1.36], "O124": [-0.21, -0.03, -3.19], "O261": [1.65, -2.02, -2.03], "O230": [-3.2, 0.21, -0.99], "O116": [1.43, -2.9, 1.1], "O137": [-2.11, 2.89, -0.13]}}, "change of HSE06's formation energy in a cell of twice the area, eV": 0.0}], "charges_tried_and_not_held": {"HSE06": {"+1": "the charge or a change of bonds went elsewhere in the stack"}, "r²SCAN": {"+2": "a hole lay in the stack's own filled states, wholly or in part", "+1": "a hole lay in the stack's own filled states, wholly or in part"}}, "run_times": ["r²SCAN relaxation in our DFT code, 5 runs (263 atoms): 108 to 1,181 s each on 16 vCPUs (AMD EPYC, Intel Xeon, Intel Xeon Platinum 8175M).", "search of the defect's forms with the learned potential PET-MAD, 2 runs (263 atoms): 178 to 202 s each on 16 vCPUs (Intel Xeon).", "r²SCAN single point with a search for lower states in our DFT code, 2 runs (263 atoms): 173 to 550 s each on 32 vCPUs (AMD EPYC, Intel Xeon).", "r²SCAN rough single points on the proposed forms in our DFT code (263 atoms): 279 s on 16 vCPUs (AMD EPYC 9755).", "relaxations with a learned potential, and not DFT, 2 runs (263 atoms): 6 to 8 s each on one shared H100.", "r²SCAN relaxation in our DFT code, 2 runs (263 atoms): 17 to 39 s each on one H100.", "HSE06 relaxation in our DFT code, 2 runs (263 to 526 atoms): 42 to 44 s each on one H200.", "HSE06 single point with a search for lower states in our DFT code (263 atoms): 1,211 s on 32 vCPUs (AMD EPYC).", "HSE06 relaxation in our DFT code, 3 runs (263 to 526 atoms): 24 to 115 s each on one H100.", "HSE06 single point with a search for lower states in our DFT code (263 atoms): 63 s on one H100.", "HISS single point with a search for lower states in our DFT code (263 atoms): 84 s on one H100.", "HISS single point with a search for lower states in our DFT code (263 atoms): 1,617 s on 32 vCPUs (AMD EPYC).", "TASK single point with a search for lower states in our DFT code (263 atoms): 20 s on one H100.", "TASK single point with a search for lower states in our DFT code (263 atoms): 174 s on 32 vCPUs (AMD EPYC)."]}